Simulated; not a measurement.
{"formula": "C7H4Ag3O5P", "space_group": "P2_1/c", "property": "Bader charges", "method": {"name": "r²SCAN+rVV10, with Bader's analysis of the density", "program": "our DFT code", "known_error": "In our tests on over 100 crystals, our DFT code's and VASP's mean charges of an element differed by 0.01 e in the median, and by about 0.3 e at most, in perchlorates, where our DFT code's match a calculation with all the electrons."}, "notes": ["Sites are numbered by element in the order of the structure's list, and are given only where an element's atoms differ by 0.05 e or more.", "A Bader charge is not an oxidation state: in a salt it's usually smaller, and in an alloy it also counts how the atoms share the space.", "Our own script averages the atoms' charges, and gives any maximum of the density on a bond between two like atoms of a non-metal or metalloid to those atoms.", "The remaining notes are on the crystal's structure and ground state.", "r²SCAN+rVV10 puts Cu's and Ag's filled d levels too high, so such a compound's gap is typically 0.6 to 1.1 eV too narrow, and can close."], "caution": "The crystal's structure or ground state is in some doubt; see the notes after the results.", "structure": {"cell": {"a": 7.044, "b": 5.417, "c": 22.928, "beta": 93.61}, "sites": [["Ag", "4e", 0.0529, 0.18, 0.448], ["Ag", "4e", 0.2373, 0.6601, 0.432], ["Ag", "4e", 0.4448, 0.1996, 0.4541], ["H", "4e", 0.1148, 0.6716, 0.7678], ["H", "4e", 0.122, 0.7032, 0.6603], ["H", "4e", 0.3912, 0.5301, 0.264], ["H", "4e", 0.3893, 0.5086, 0.1558], ["C", "4e", 0.1744, -0.0241, 0.2429], ["C", "4e", 0.1769, -0.0392, 0.1826], ["C", "4e", 0.2501, 0.3025, 0.8367], ["C", "4e", 0.2517, 0.1815, 0.2721], ["C", "4e", 0.2534, 0.1523, 0.1507], ["C", "4e", 0.3301, 0.1275, 0.7406], ["C", "4e", 0.3296, 0.1412, 0.6802], ["P", "4e", 0.254, 0.132, 0.0722], ["O", "4e", 0.0705, 0.241, 0.5466], ["O", "4e", 0.1527, 0.0397, 0.3628], ["O", "4e", 0.2523, 0.64, 0.5543], ["O", "4e", 0.3462, 0.1318, 0.8623], ["O", "4e", 0.4325, 0.2303, 0.5543]], "relaxed_in": "r²SCAN+rVV10", "starting_structure": "a measured one from the Crystallography Open Database"}, "values": {"mean_charges_e": {"Ag": 0.66, "H": 0.08, "C": 0.12, "P": 3.66, "O": -1.37}, "charges_of_unlike_sites_e": {"C1": -0.03, "C2": -0.03, "C3": 1.66, "C4": -0.02, "C5": -0.66, "C6": -0.03, "C7": -0.02, "O1": -1.45, "O2": -1.22, "O3": -1.48, "O4": -1.22, "O5": -1.46}, "mean_basin_volumes_Å3": {"Ag": 17.9, "H": 5.5, "C": 9.9, "P": 3.4, "O": 13.9}}, "ground_state": {"method": "r²SCAN+rVV10", "program": "our DFT code", "energy_above_hull_meV_per_atom": 256, "magnetic_order": "none"}, "notes_on_the_results": {"notes": ["The remaining notes are on the crystal's structure and ground state.", "Its cell's b ends 6% shorter than in the measured structure from which it began, which is beyond the usual error."]}, "run_times": {"this_property": ["Our DFT code, r²SCAN+rVV10 single point with Bader charges (80 atoms, 48 k-points): 41 s on 16 vCPUs (AMD EPYC)."]}}